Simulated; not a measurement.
{"formula": "Ba2Cu2Cd2S5", "space_group": "C2/m", "property": "point defect", "of": {"defect": "N on S's site", "site": ["S", "4i", 0.1285, 0, 0.4409]}, "method": {"name": "HSE06 supercell at one k-point, with the atoms held where r²SCAN left them after a search in PBEsol, and corrected for its size", "program": "VASP 6.6.1, with our DFT code for the band gap and the permittivities, and pydefect 0.10.1 for the correction"}, "notes": ["Charges from +1 to −1 were calculated, in a supercell of 55 atoms whose images lie 10.1 Å apart. There, at one mean-value k-point, away from Γ, VASP relaxed twelve defect structures with PBEsol, and then, with r²SCAN, the best at each charge that the defect held. A relaxation stops, often at its first step in the second functional, once it is predicted to gain under 4 meV more in the first or 8 meV in the second, and that gain is counted. One that runs out of steps may have up to 50 meV left. The size correction (after Kumagai and Oba) uses a static permittivity of 11.6 to 19.9 by axis. Of three sites it is on the one that is lowest at a charge of −1, by 0.25 and 0.60 eV in PBEsol. Its other charges were started only there, and on another site its levels may differ.", "Only the nearest neighbours are listed, so longer bonds may be left out.", "The remaining notes are on the crystal's structure and ground state.", "r²SCAN puts Cu's and Ag's filled d levels too high, so such a compound's gap is typically 0.6 to 1.1 eV too narrow, and can close."], "values": {"host_band_gap_eV": 2.19, "stable_charges": [0, -1], "transition_levels": [{"charges": "0/-1", "above_valence_band_eV": 0.64, "below_conduction_band_eV": 1.55}]}, "structure": {"cell": {"a": 14.717, "b": 4.102, "c": 9.204, "beta": 113.58}, "sites": [["Ba", "4i", 0.3298, 0, 0.8038], ["Cu", "4i", 0.3759, 0, 0.4533], ["Cd", "4i", 0.0503, 0, 0.7572], ["S", "2a", 0, 0, 0], ["S", "4i", 0.1285, 0, 0.4409], ["S", "4i", 0.3369, 0, 0.1852]], "relaxed_in": "r²SCAN", "starting_structure": "a calculated one from the Open Quantum Materials Database"}, "ground_state": {"method": "r²SCAN", "program": "our DFT code", "energy_above_hull_meV_per_atom": 9, "magnetic_order": "none"}, "notes_on_the_results": {"notes": ["VASP then ran HSE06 on four of the defect's structures and on the perfect cell, with the atoms held. Those are the states that were stable in r²SCAN or might become so, and the hybrid hasn't tested any other charge. The valence-band top is the perfect cell's highest level, moved by r²SCAN's step from its k-point to the true top, and the gap of 2.2 eV is HSE06's by our DFT code.", "As the Fermi level rises through the gap, the defect's charge goes from 0 to −1. (0/−1) lies 0.64 eV above the valence-band top and 1.55 eV below the conduction-band bottom. No positive state was found to be stable in the gap (though the crossing (+1/0) lies only 0.08 eV inside the valence band).", "Counting from the valence-band top, the study from r²SCAN's energies, in the same gap, has (+1/0) at 0.31 eV; (0/−1) at 0.69 eV.", "At a charge of −1, it has 2 Cu at 1.87 Å, 1 Cd at 2.20 Å and 2 Ba at 2.81 Å, where S had 2 Cu at 2.28 Å, 1 Cd at 2.53 Å and 2 Ba at 3.28 Å, and lies 0.3 Å off the site, and 2 Cu atoms have moved 0.8 Å towards the defect's site. At a charge of 0, with one unpaired electron and 87% of the atoms' spin on one N and two Cu, it has 2 Cu at 1.87 Å, 1 Cd at 2.24 Å and 2 Ba at 3.41 Å, where S had 2 Cu at 2.28 Å, 1 Cd at 2.53 Å and 2 Ba at 3.28 Å."], "on_the_method": {"known_error": "Only two deep acceptors' levels were checked, which were 0.06 and 0.13 eV deeper than measured."}}, "run_times": {"this_property": ["Our DFT code, r²SCAN single point (11 atoms, 36 k-points): 12 s on 4 vCPUs (Intel Xeon).", "Our DFT code, HSE06 single point with band energies (11 atoms, 60 k-points, bands at 5 k-points): 3.1 min on 16 vCPUs (Intel Xeon).", "Our DFT code, r²SCAN single point with band energies (11 atoms, 108 k-points, bands at 4 k-points): 21 s on 4 vCPUs (Intel Xeon).", "Our DFT code, r²SCAN DFPT Γ-point phonons, permittivity and Born charges with their ground state (11 atoms, 108 k-points, further k-points of its own for the field's response): 80 s on 16 vCPUs (AMD EPYC).", "pydefect, finite-size charge corrections, 17 runs: 2 to 5 s each on 4 vCPUs, summing to 42 s.", "Its runs, timed or not, include those on the perfect crystal, and the semilocal search for the defect's structures."]}}